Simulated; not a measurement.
{"formula": "Mg3Nb2O8", "space_group": "Cmce", "property": "point defect", "of": {"defect": "N on O's site", "site": ["O", "8f", 0, 0.0012, 0.2423]}, "method": {"name": "r²SCAN supercell at one k-point, searched from several starting structures in PBEsol, corrected for its size, and set against HSE06's band edges", "program": "VASP 6.6.1, with our DFT code for the band edges and the permittivity, and pydefect 0.10.1 for the correction", "known_error": "Twenty-four acceptors' levels were 0.26 eV from measured ones on average, and mostly too deep; formation energies were 0.5 eV off for Schottky and Frenkel pairs, nearly all in halides, and a like calculation of neutral oxygen vacancies was 0.8 eV off."}, "notes": ["Charges from +1 to −1 were calculated, in a supercell of 78 atoms whose images lie 10.5 Å apart. There, at one mean-value k-point, away from Γ, VASP relaxed twelve defect structures with PBEsol, and then, with r²SCAN, the best at each charge that the defect held. A relaxation stops, often at its first step in the second functional, once it is predicted to gain under 4 meV more in the first or 8 meV in the second, and that gain is counted. One that runs out of steps may have up to 50 meV left. The size correction (after Kumagai and Oba) uses a static permittivity of 8.1 to 9.1 by axis. Of three sites it is on the one that is lowest at a charge of −1, by 0.17 and 0.24 eV in PBEsol. Its other charges were started only there, and on another site its levels may differ.", "Each charge's spin was chosen at a k-point that splits degenerate levels, and in PBEsol unless another came close there, so a higher one may be the true one. Only the nearest neighbours are listed, so longer bonds may be left out. In such a compound of Nb, HSE06's gap may be too wide as well as too narrow, and the levels' depths err with it. The edges' error also passes into the formation energies of charged states, and of those with a shallow or localised carrier.", "The remaining notes are on the crystal's structure and ground state.", "In a wide-gap oxide of Ti, V, Nb, Ta, Mo or W, the gap in r²SCAN is typically 0 to 15% below the measured edge of absorption, by our tests."], "caution": "Some of these results are doubtful; see the notes after them.", "structure": {"cell": {"a": 6.124, "b": 11.861, "c": 8.574}, "sites": [["Mg", "4a", 0, 0, 0], ["Mg", "8e", 0.25, 0.1305, 0.25], ["Nb", "8f", 0, 0.1246, 0.6176], ["O", "8f", 0, 0.0012, 0.2423], ["O", "8f", 0, 0.2434, 0.2322], ["O", "16g", 0.2418, 0.1162, 0.4917]], "relaxed_in": "r²SCAN", "starting_structure": "a guess, made by putting other elements into another crystal's structure, and relaxing or resizing it with learned potentials"}, "values": {"host_band_gap_eV": 6.11, "stable_charges": [1, 0, -1], "transition_levels": [{"charges": "+1/0", "above_valence_band_eV": 1.32, "below_conduction_band_eV": 4.79}, {"charges": "0/-1", "above_valence_band_eV": 2.31, "below_conduction_band_eV": 3.8}], "formation_energy_with_fermi_level_at_valence_band_top_eV": {"+1": 1.62, "0": 2.94, "-1": 5.25}, "formation_energy_with_fermi_level_in_mid_gap_eV": 2.2, "growth_for_these_energies": {"favours_the_defect": "most", "chemical_potentials_from_elements_at_0_K_eV": {"N": -1.03, "O": -3.53}, "in_equilibrium_with": ["the phases into which the crystal would decompose, in its place", "N₂ gas at 1000 K and 1 bar", "solid Mg₄Nb₂O₉ from the Materials Project", "solid MgNb₂O₆ from the Materials Project", "solid NbN from the Materials Project"]}, "unpaired_electrons": {"+1": 2, "0": 1, "-1": 0}, "capture_of_a_carrier": {"charge_before": 0, "captures": "electron", "zero_phonon_line_eV": 3.8, "relaxation_energy_eV": 1.11, "mean_phonon_energy_meV": 68, "huang_rhys_factor": 16.2, "classical_barrier_to_nonradiative_capture_eV": 1.64, "emission_peak_if_radiative_eV": 2.69, "emission_width_at_300_K_eV": 0.7}}, "ground_state": {"method": "r²SCAN", "program": "our DFT code", "energy_above_hull_meV_per_atom": 46, "magnetic_order": "none"}, "notes_on_the_results": {"notes": ["Aligned by the mean electrostatic potential, HSE06's valence-band top lies 0.75 eV below r²SCAN's, and its conduction-band bottom 0.39 eV above r²SCAN's, whose gap is 4.97 eV with the supercell's settings. Unless it is said below, a deep level stays put while those edges move, so its depth changes by that edge's shift.", "At a charge of −1, it has 1 Nb at 1.87 Å and 3 Mg at 2.09 to 2.15 Å, where O had 1 Nb at 1.92 Å and 3 Mg at 2.08 to 2.17 Å. At a charge of 0, with one unpaired electron and 68% of the atoms' spin on one N, it has 1 Nb at 1.98 Å and 3 Mg at 2.21 to 2.26 Å, where O had 1 Nb at 1.92 Å and 3 Mg at 2.08 to 2.17 Å. At a charge of +1, with two unpaired electrons and 69% of the atoms' spin on one N, it has 1 Nb at 2.11 Å and 3 Mg at 2.33 to 2.41 Å, where O had 1 Nb at 1.92 Å and 3 Mg at 2.08 to 2.17 Å.", "These energies put the crystal 46 meV per atom above its competing phases of other formulas, so it is taken as level with them, which narrows the chemical potentials' range or fixes them.", "At a charge of 0 the defect can capture an electron from the conduction-band bottom, which frees 3.80 eV. The atoms then move, by 2.0 amu^½ Å in mass-weighted distance, and give 1.11 eV to phonons, so the emission peaks at 2.69 eV. Of that relaxation, 0.36 eV is the correction for the cell's size, mostly for the ions' polarisation beyond it. The motion and its forces are only those within the cell. By the forces that set off that motion, the phonons' mean energy is 68 meV, and so the Huang–Rhys factor is 16. That makes the band 0.65 eV wide at half its height in the cold, and 0.70 eV at 300 K. The two states' parabolas cross 1.6 eV up, which is the classical barrier to capture without light. Any error in HSE06's gap passes into these energies. Stiff modes rule the phonons' mean energy, so the Huang–Rhys factor is a lower bound. The electron is taken from its band's edge, though by this method it first traps itself in this crystal, by 0.91 eV, which would lower the zero-phonon line by as much. In our tests in GaN, this method's emission peaks were 0.15 to 0.9 eV too low.", "N₂ and O₂ are taken as no richer than at 1000 K and 1 bar, and all else is at 0 K. With the Fermi level less than 0.86 eV below the conduction-band bottom its energy is below zero, so it would form until it had pushed the Fermi level back."]}, "run_times": {"this_property": ["Our DFT code, r²SCAN single point (26 atoms, 45 k-points): 11 s on 4 vCPUs (Intel Xeon).", "Our DFT code, HSE06 single point with band energies (26 atoms, 3×3×3 k-mesh, bands at 4 k-points): 2.0 min on 16 vCPUs (Intel Xeon).", "Our DFT code, r²SCAN single point with band energies (26 atoms, 90 k-points, bands at 4 k-points): 23 s on 4 vCPUs (Intel Xeon).", "Our DFT code, r²SCAN DFPT Γ-point phonons, permittivity and Born charges with their ground state (26 atoms, 45 k-points, further k-points of its own for the field's response): 55 s on 16 vCPUs (AMD EPYC).", "pydefect, finite-size charge corrections, 13 runs: 2 to 3 s each on 4 vCPUs, summing to 27 s.", "Its runs, timed or not, include those on the perfect crystal, and any on an element, but not those behind its hull of competing phases."]}}